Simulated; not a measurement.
{"formula": "Cs2AuIF8", "space_group": "Immm", "property": "electric field gradients and quadrupole couplings", "method": {"name": "r²SCAN", "program": "dft", "known_error": "These runs use's own PAW data, which differ from the ground state's."}, "notes": ["The gradients are for atoms at rest. Vzz is the tensor's principal value of largest size. A coupling is the size of eQVzz/h, for the isotope's tabulated quadrupole moment Q (Stone, IAEA, INDC(NDS)-0833, 2021). A site's number counts its element's sites in the structure's order.", "Spin–orbit coupling is left out, which can move the gradients at and beside Au and I. In our tests it moved some heavy elements' by next to nothing, and Bi's in Bi₂Se₃ by over half.", "The remaining notes are on the crystal's structure and ground state.", "In our tests on compounds of Rh, Ir, Pd, Pt or Au with oxygen or a halogen, the gap in r²SCAN was typically 30 to 50% narrower than HSE06's, which may itself be too wide."], "values": {"sites": {"Cs": {"Vzz_1e21_V_per_m2": 4.43, "asymmetry": 0.71, "isotope": "133Cs", "quadrupole_coupling_size_MHz": 0.368, "highest_NQR_line_MHz": 0.075}, "Au": {"Vzz_1e21_V_per_m2": -17.4, "asymmetry": 0.25, "Vzz_axis": "along a", "isotope": "197Au", "quadrupole_coupling_size_MHz": 230, "highest_NQR_line_MHz": 116}, "I": {"Vzz_1e21_V_per_m2": -231, "asymmetry": 0.01, "isotope": "127I", "quadrupole_coupling_size_MHz": 3850, "highest_NQR_line_MHz": 1155}, "F1": {"Vzz_1e21_V_per_m2": 14.7, "asymmetry": 0.35}, "F2": {"Vzz_1e21_V_per_m2": 14.3, "asymmetry": 0.31}, "F3": {"Vzz_1e21_V_per_m2": 22.7, "asymmetry": 0.05}}}, "structure": {"cell": {"a": 5.382, "b": 6.88, "c": 12.72}, "sites": [["Cs", "4i", 0, 0, 0.2188], ["Au", "2b", 0, 0.5, 0.5], ["I", "2d", 0.5, 0, 0.5], ["F", "4g", 0, 0.2043, 0], ["F", "4j", 0.5, 0, 0.339], ["F", "8l", 0, 0.3059, 0.3897]], "relaxed_in": "r²SCAN", "starting_structure": "a calculated one, made by putting other elements into a structure from the Materials Project or the Crystallography Open Database and relaxing it with the learned potential PET-OMat"}, "ground_state": {"method": "r²SCAN", "program": "dft", "energy_above_hull_meV_per_atom": 21, "magnetic_order": "none"}, "notes_on_the_results": {"notes": ["By Löwdin's projections in the DFT code, Au's d orbitals hold 8.83 electrons, and dxy + dx²−y² − (dxz + dyz)/2 − dz² is −0.89, with z along the axis of Vzz. These counts move charge from anions to cations, so they compare only between sites with like neighbours, and to about 0.03 electron. A positive imbalance makes Vzz more positive, but uneven p orbitals, which aren't counted, often outweigh it.", "The gradient at Au is less sure than the known error says. Those of linear gold(I) were 11 to 38% too small, and those of square-planar gold(III) up to 1.9 mm/s off, most of all where the measured one is near zero."]}, "run_times": {"this_property": ["r²SCAN single point with electric field gradients (12 atoms, 147 k-points): 37 s on 4 vCPUs (Intel Xeon).", "r²SCAN single point (12 atoms, 147 k-points): 13 s on 4 vCPUs (AMD EPYC).", "Together these used 3.3 vCPU-minutes."]}}